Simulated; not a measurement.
{"formula": "TiS2", "space_group": "P-3m1", "property": "dielectric response", "method": {"name": "r²SCAN perturbation theory for the field, and r²SCAN+rVV10 finite displacements for the vibrations, at 0 K", "program": "dft", "known_error": "In our tests against measurements, in r²SCAN, electronic permittivities over 5, in transition metals' compounds, were typically 16% too high (12 crystals), and static ones over 40 were from 6 to 130% too high, the largest worst (8, mostly measured at room temperature)."}, "notes": ["The indices and the reflectance, at normal incidence, hold well below the gap and above the vibrations, and the polarisability is by Clausius and Mossotti's relation. A single permittivity is a mean over directions, and the single index and the reflectance follow from the mean electronic permittivity. The principal indices are listed lowest first, and the birefringence is their spread.", "Tensors have x along a and y in the plane of a and b, and a Born tensor is that of the atom at its site's listed position, with a row for each direction of the field.", "The listed frequencies are harmonic, at Γ and transverse, with each degenerate set given once. Stability away from Γ wasn't calculated."], "caution": "Some of these results are doubtful; see the notes after them.", "values": {"static_permittivity": 107, "electronic_permittivity": 16.1, "ionic_permittivity": 91.3, "refractive_index": 4.01, "principal_refractive_indices": [2.806, 4.496, 4.496], "birefringence": 1.691, "reflectance_below_the_gap": 0.361, "electronic_polarisability_Å3_per_formula_unit": 11.5, "static_permittivity_tensor": [[157, 0, 0], [0, 157, 0], [0, 0, 8.76]], "electronic_permittivity_tensor": [[20.2, 0, 0], [0, 20.2, 0], [0, 0, 7.87]], "born_charges_e": [{"site": "Ti", "mean": 6.03, "tensor": [[8.03, 0, 0], [0, 8.03, 0], [0, 0, 2.02]]}, {"site": "S", "mean": -3.01, "tensor": [[-4.02, 0, 0], [0, -4.02, 0], [0, 0, -1.01]]}], "infrared_active_frequencies_cm-1": [121, 377], "permittivity_that_each_adds": [91.0, 0.3], "other_optical_frequencies_cm-1": [250, 343], "highest_polar_longitudinal_frequency_cm-1": 398}, "measured": ["Measured: electronic permittivity 13.7 (in the basal plane, infrared reflectivity).", "Measured: refractive index 3.7.", "Measured: refractive index 3.79 (at 589 nm, only one index listed).", "Measured: static permittivity 80.1 (in the basal plane, lattice plus electronic part, without free carriers, infrared reflectivity)."], "structure": {"cell": {"a": 3.411, "c": 5.74}, "sites": [["Ti", "1a", 0, 0, 0], ["S", "2d", "1/3", "2/3", 0.2448]], "relaxed_in": "r²SCAN+rVV10", "starting_structure": "a measured one from the Crystallography Open Database"}, "ground_state": {"method": "r²SCAN+rVV10", "program": "dft", "energy_above_hull_meV_per_atom": 0, "magnetic_order": "none"}, "notes_on_the_results": {"notes": ["Of the 91.3 that the ions add to the mean permittivity, 91.0 comes from the vibration at 121 cm⁻¹ (kinetic energy 57% Ti and 43% S). The polar vibrations' mean frequency, weighted by what each adds and taken over inverse squares, is 121 cm⁻¹.", "The lowest optical vibration's kinetic energy is 57% Ti and 43% S, and the highest one's 57% Ti and 43% S.", "With so narrow a gap the electronic permittivity can be far off.", "The structure's symmetry forbids piezoelectricity.", "The remaining notes are on the crystal's structure and ground state.", "In r²SCAN+rVV10, a gap as narrow as this crystal's is often half the real one, or less."]}, "run_times": {"this_property": ["r²SCAN+rVV10 finite-difference Γ-point phonons with their ground state (3 atoms, 847 k-points): 17 s on 16 vCPUs (Intel Xeon).", "r²SCAN DFPT permittivity and Born charges with their ground state (3 atoms, 847 k-points, 5,808-point k-mesh for the field's response in a reduced basis): 6.7 min on 4 vCPUs (Intel Xeon).", "Together these used 31 vCPU-minutes."]}}